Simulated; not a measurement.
{"material": "amorphous SiO₂/largely crystalline HfO₂ with an oxide layer of 75% Al and 25% B", "family": "dipole layers between amorphous silica and largely crystalline hafnia", "design": {"dopant": "Al", "codopant": "B", "share": 25}, "added_cations_1e14_per_cm2": {"Al": 5.44, "B": 1.81}, "method": "Learned potentials made this structure. NEP89 quenched the two films, and PET-MAD relaxed them, and then, with every mass set to 25 u, melted the middle of the stack at 5000 K, held it at 3200 K for 4.5 ps, cooled it to 1400 K in 9 ps and then to 100 K, and relaxed it. r²SCAN at 500 eV (PAW, Γ point, dipole correction) then relaxed it for up to 12 steps, towards 0.12 eV/Å. Atoms tagged 0 stayed where the potentials put them, and those tagged 2 moved as one body. The undoped stacks' and crystalline oxides' values were calculated beforehand in the DFT code, with the same PAW files. A threshold shift is the vacuum step of a blank, which is the same stack with a layer of HfO₂, less this stack's.", "check_against_measurements": "This method missed its check: for six elements, differences between mean shifts were 0.32 V off, where 0.25 was allowed and predicting no change gives 0.44. That supports a large change's direction, and not its size. The other quantities are unchecked. Measured with Al alone, in other stacks: +40 mV for each 10¹⁴/cm² (Suarez-Segovia et al., IEEE Electron Device Letters), and +0.12 V for 0.56 nm of its oxide (Zheng et al., IEEE Transactions on Electron Devices, 2022). No measured shift was compared for B.", "limits": "There is no silicon channel, gate metal or fixed charge, and the layer was put at the interface by hand. The potentials have no explicit long-range electrostatics. PET-MAD's energies favour large dipoles more than r²SCAN's do, so it probably exaggerates differences between layers. The slab's free faces can set its gap. The melt's height is fixed by an assumed volume for each oxide, which the added thickness mostly repeats.", "note": "This is one small glass. Its step scatters from glass to glass by 0.6 to 1.2 V, depending on the layer, so only the mean of many is a prediction. A state's shares are as the DFT code divides it among the atoms, and another division would give other shares.", "zero_of_the_shifts": "The blank only adds HfO₂ to HfO₂, which should shift nothing, yet its vacuum step lies 0.26 ± 0.05 V from that of the stack with no layer, for an unknown cause. So the zero of these shifts is unsure by about that much, and those from the blank were mostly more negative than the measured ones.", "threshold_shift_of_all_cells_V": {"mean": 0.13, "standard_error": 0.077, "cells": 128, "mean_from_the_stack_with_no_layer": 0.394}, "r2SCAN": {"vacuum_step_hafnia_less_silica_eV": -1.187, "slab_gap_eV": 4.31, "highest_filled_state_shares": {"O": 0.95, "Si": 0.02, "Hf": 0.01, "Al": 0.01, "B": 0.01}, "lowest_empty_state_shares": {"O": 0.41, "Si": 0.0, "Hf": 0.58, "Al": 0.01, "B": 0.0}, "threshold_shift_V": -0.231, "largest_force_left_eV_per_angstrom": 0.096, "dopants": {"Al": {"effective_coordination_number": 4.32, "oxygen_bond_angstrom": 1.813, "share_of_its_oxygens_on_Si": 0.65, "share_of_its_oxygens_on_Hf": 0.4}, "B": {"effective_coordination_number": 2.83, "oxygen_bond_angstrom": 1.361, "share_of_its_oxygens_on_Si": 0.67, "share_of_its_oxygens_on_Hf": 0.17}}, "Si_O_Si_bridges": 39, "oxygens_on_one_Si": 19, "O_O_bonds": 0}, "structure_from_the_learned_potentials": {"cell_angstrom": [10.5, 10.5, 28.0], "elements": "O O O O O O Si O O O O O Si Si O O Si O O Si O O Si Si O O O Si O Si Si O O O O O Si O O O Si O O Si Si Si O Si Si Si Si Si O O Si Si O O O O O Si O O Si O O O O O O O Hf O Hf Hf O Hf Hf Hf O Hf O O O O O O O Hf Hf O Hf Hf O O O O Hf O O O Hf O O O O Hf O O O O O Hf O O O Hf Hf Hf O Hf O O O Hf Hf O O O O O O O O O O Hf Hf O O O Hf O O Al O B O Al O O O B Al Al Al Al O O O O O O", "tags": "11011101000011110100001111110101011001101010001011111001111110011000000121112121222212212121211121221121211211122111211112222122112212222121112211111111111111111111", "positions_angstrom": [[7.354, 4.023, 13.569], [5.337, 9.747, 12.693], [5.738, 10.232, 6.14], [7.798, 9.47, 11.695], [0.505, 4.916, 13.772], [3.48, 0.77, 10.844], [6.43, 6.566, 7.369], [1.687, 7.074, 12.224], [1.25, 0.537, 7.254], [0.655, 1.933, 5.133], [3.642, 8.702, 6.579], [6.142, 5.999, 8.89], [4.009, 4.046, 15.481], [5.13, 6.856, 9.877], [10.053, 1.364, 8.957], [6.17, 0.395, 10.385], [0.728, 7.141, 7.77], [4.942, 2.394, 9.351], [9.621, 7.134, 5.223], [8.644, 1.46, 8.108], [10.139, 5.967, 7.527], [3.02, 0.403, 5.461], [1.306, 5.386, 12.461], [10.219, 1.628, 12.974], [6.859, 1.48, 13.376], [9.053, 2.415, 12.16], [9.926, 8.196, 11.757], [0.139, 8.2, 15.876], [0.461, 9.756, 5.028], [6.235, 9.568, 11.354], [0.999, 1.764, 8.29], [4.389, 5.754, 10.785], [2.16, 6.698, 7.117], [0.792, 7.424, 9.437], [6.621, 2.952, 11.265], [4.944, 6.432, 6.654], [1.363, 0.512, 5.637], [7.596, 2.314, 8.993], [9.816, 0.066, 13.076], [7.773, 0.113, 7.882], [3.727, 1.338, 9.319], [8.379, 9.39, 5.711], [8.875, 4.528, 15.543], [7.14, 9.61, 6.768], [4.124, 10.233, 6.518], [3.674, 7.267, 7.289], [3.539, 1.328, 13.49], [10.28, 2.947, 6.118], [0.421, 7.184, 11.002], [8.988, 9.192, 12.744], [2.572, 0.744, 12.186], [7.506, 2.754, 12.611], [5.449, 5.266, 15.538], [0.056, 8.493, 7.174], [9.87, 8.713, 5.721], [6.376, 1.984, 10.005], [1.229, 1.697, 12.292], [2.168, 9.749, 12.452], [0.214, 5.563, 11.236], [9.236, 7.368, 16.199], [10.271, 2.457, 14.409], [9.252, 5.818, 6.171], [8.962, 2.128, 6.656], [5.772, 8.168, 10.603], [10.362, 3.99, 14.979], [9.746, 4.379, 5.527], [3.961, 7.389, 8.884], [6.796, 8.162, 7.432], [7.65, 5.815, 6.576], [4.055, 0.388, 8.012], [0.745, 3.134, 7.434], [2.285, 2.061, 9.159], [5.406, 6.538, 21.442], [0.122, 5.89, 18.08], [5.337, 0.221, 17.433], [8.796, 5.52, 17.418], [5.405, 2.654, 22.915], [7.21, 8.164, 18.833], [3.655, 3.95, 22.545], [1.936, 0.316, 17.418], [1.906, 2.654, 22.918], [7.157, 9.201, 22.543], [0.156, 0.171, 21.157], [7.155, 2.7, 20.961], [10.47, 9.63, 16.684], [5.408, 7.906, 22.913], [5.405, 10.346, 22.967], [3.693, 1.506, 17.387], [3.653, 2.699, 20.96], [2.006, 5.567, 17.256], [3.656, 9.2, 22.543], [1.698, 9.313, 18.858], [7.153, 3.95, 22.545], [0.247, 2.939, 18.856], [5.488, 9.307, 18.886], [3.869, 4.13, 17.157], [3.656, 0.172, 21.153], [8.84, 1.486, 19.333], [8.903, 6.536, 21.443], [0.159, 7.95, 20.957], [6.993, 4.142, 17.126], [1.943, 4.063, 18.784], [0.156, 9.198, 22.544], [1.94, 1.544, 19.27], [3.657, 5.422, 21.156], [1.296, 7.511, 16.79], [5.425, 1.508, 19.249], [1.905, 6.536, 21.441], [7.188, 1.382, 17.332], [0.597, 8.278, 14.376], [8.954, 3.93, 18.72], [8.906, 7.905, 22.914], [8.905, 10.347, 22.972], [7.138, 2.809, 18.804], [5.913, 7.799, 15.004], [3.606, 9.543, 17.254], [0.156, 2.698, 20.963], [8.928, 0.26, 17.657], [0.232, 7.848, 18.837], [3.68, 2.862, 18.862], [0.109, 1.509, 17.458], [5.407, 1.287, 21.442], [3.657, 7.949, 20.958], [1.905, 5.096, 22.968], [5.405, 5.096, 22.97], [5.444, 5.519, 17.761], [1.905, 1.286, 21.445], [8.907, 2.655, 22.918], [7.079, 6.766, 17.254], [3.812, 6.721, 17.432], [8.902, 5.096, 22.971], [7.154, 5.422, 21.155], [2.025, 6.819, 19.32], [7.159, 7.95, 20.957], [1.905, 7.904, 22.912], [7.158, 0.174, 21.155], [1.906, 10.345, 22.97], [3.585, 8.212, 18.796], [0.154, 3.95, 22.547], [5.246, 0.088, 15.298], [5.504, 6.824, 19.341], [8.74, 6.767, 19.285], [8.907, 1.287, 21.446], [0.153, 5.422, 21.157], [2.835, 2.964, 15.032], [5.334, 1.416, 14.142], [3.535, 8.136, 14.327], [3.963, 5.502, 12.055], [8.351, 8.656, 14.119], [5.012, 9.138, 14.286], [9.028, 9.257, 18.966], [5.431, 4.048, 19.154], [7.376, 9.362, 16.951], [2.728, 1.658, 14.723], [6.887, 4.102, 15.241], [7.58, 8.11, 15.627], [4.474, 6.592, 14.698], [2.039, 8.387, 13.453], [3.078, 5.454, 15.237], [0.743, 4.176, 16.326], [2.758, 4.749, 12.208], [4.648, 5.958, 13.087], [2.088, 0.694, 15.359], [5.311, 2.968, 15.081]]}, "structure_after_r2SCAN": {"cell_angstrom": [10.5, 10.5, 28.0], "elements": "O O O O O O Si O O O O O Si Si O O Si O O Si O O Si Si O O O Si O Si Si O O O O O Si O O O Si O O Si Si Si O Si Si Si Si Si O O Si Si O O O O O Si O O Si O O O O O O O Hf O Hf Hf O Hf Hf Hf O Hf O O O O O O O Hf Hf O Hf Hf O O O O Hf O O O Hf O O O O Hf O O O O O Hf O O O Hf Hf Hf O Hf O O O Hf Hf O O O O O O O O O O Hf Hf O O O Hf O O Al O B O Al O O O B Al Al Al Al O O O O O O", "tags": "11011101000011110100001111110101011001101010001011111001111110011000000121112121222212212121211121221121211211122111211112222122112212222121112211111111111111111111", "positions_angstrom": [[7.817, 3.62, 13.454], [5.664, 9.572, 12.735], [5.738, 10.232, 6.14], [8.008, 9.106, 11.595], [0.794, 4.427, 13.547], [3.612, 0.438, 10.709], [6.43, 6.566, 7.369], [1.92, 6.63, 12.066], [1.25, 0.537, 7.254], [0.655, 1.933, 5.133], [3.642, 8.702, 6.579], [6.142, 5.999, 8.89], [4.436, 3.44, 15.308], [5.112, 6.806, 9.861], [10.05, 1.359, 8.946], [6.376, 0.224, 10.377], [0.728, 7.141, 7.77], [4.97, 2.282, 9.492], [9.621, 7.134, 5.223], [8.644, 1.46, 8.108], [10.139, 5.967, 7.527], [3.02, 0.403, 5.461], [1.561, 4.935, 12.234], [10.485, 1.169, 12.826], [7.336, 1.038, 13.279], [9.381, 1.993, 11.96], [10.088, 7.729, 11.716], [0.618, 7.602, 15.727], [0.461, 9.756, 5.028], [6.459, 9.383, 11.306], [0.999, 1.764, 8.29], [4.366, 5.685, 10.718], [2.16, 6.698, 7.117], [0.891, 7.293, 9.411], [6.799, 2.664, 11.33], [4.944, 6.432, 6.654], [1.363, 0.512, 5.637], [7.568, 2.303, 8.955], [10.069, -0.382, 12.952], [7.773, 0.113, 7.882], [3.73, 1.267, 9.329], [8.379, 9.39, 5.711], [9.267, 4.02, 15.376], [7.14, 9.61, 6.768], [4.124, 10.233, 6.518], [3.674, 7.267, 7.289], [3.85, 0.85, 13.352], [10.28, 2.947, 6.118], [0.613, 6.807, 10.923], [9.199, 8.772, 12.646], [2.832, 0.291, 12.103], [7.867, 2.352, 12.508], [5.903, 4.7, 15.384], [0.056, 8.493, 7.174], [9.87, 8.713, 5.721], [6.441, 1.831, 10.018], [1.493, 1.217, 12.183], [2.518, 9.264, 12.296], [0.467, 5.163, 11.016], [9.711, 6.786, 16.015], [10.584, 1.966, 14.263], [9.252, 5.818, 6.171], [8.962, 2.128, 6.656], [5.794, 8.059, 10.626], [10.724, 3.505, 14.786], [9.746, 4.379, 5.527], [3.961, 7.389, 8.884], [6.796, 8.162, 7.432], [7.65, 5.815, 6.576], [4.055, 0.388, 8.012], [0.745, 3.134, 7.434], [2.284, 1.998, 9.206], [5.932, 5.887, 21.257], [0.622, 5.328, 17.956], [5.859, -0.391, 17.302], [9.326, 4.927, 17.248], [5.932, 2.003, 22.73], [7.705, 7.536, 18.663], [4.182, 3.299, 22.36], [2.463, -0.309, 17.273], [2.432, 2.004, 22.732], [7.683, 8.55, 22.358], [0.682, -0.479, 20.972], [7.682, 2.05, 20.776], [10.983, 8.982, 16.609], [5.935, 7.256, 22.728], [5.932, 9.696, 22.782], [4.201, 0.887, 17.232], [4.18, 2.049, 20.775], [2.486, 4.969, 17.092], [4.182, 8.55, 22.358], [2.237, 8.674, 18.694], [7.68, 3.3, 22.36], [0.735, 2.282, 18.689], [5.99, 8.683, 18.751], [4.361, 3.529, 16.992], [4.182, -0.478, 20.968], [9.372, 0.865, 19.154], [9.43, 5.886, 21.258], [0.686, 7.3, 20.771], [7.45, 3.512, 16.957], [2.414, 3.41, 18.571], [0.682, 8.547, 22.359], [2.451, 0.903, 19.1], [4.183, 4.772, 20.971], [1.8, 6.881, 16.57], [5.948, 0.882, 19.068], [2.432, 5.886, 21.256], [7.71, 0.776, 17.161], [1.007, 7.796, 14.226], [9.469, 3.301, 18.505], [9.433, 7.255, 22.729], [9.432, 9.696, 22.787], [7.641, 2.197, 18.621], [6.298, 7.24, 14.841], [4.133, 8.914, 17.082], [0.683, 2.047, 20.778], [9.432, -0.358, 17.496], [0.742, 7.269, 18.666], [4.178, 2.249, 18.683], [0.621, 0.884, 17.274], [5.933, 0.636, 21.257], [4.183, 7.299, 20.773], [2.432, 4.445, 22.783], [5.932, 4.446, 22.784], [5.93, 4.897, 17.576], [2.432, 0.636, 21.259], [9.434, 2.005, 22.732], [7.567, 6.166, 17.033], [4.314, 6.117, 17.242], [9.428, 4.446, 22.786], [7.681, 4.772, 20.97], [2.552, 6.187, 19.13], [7.686, 7.3, 20.772], [2.432, 7.254, 22.727], [7.685, -0.476, 20.97], [2.433, 9.695, 22.785], [4.114, 7.577, 18.62], [0.681, 3.3, 22.362], [5.676, -0.443, 15.195], [6.023, 6.187, 19.156], [9.208, 6.132, 19.097], [9.434, 0.637, 21.261], [0.68, 4.772, 20.972], [3.204, 2.365, 15.018], [5.748, 0.776, 13.897], [3.962, 7.553, 14.062], [4.198, 5.07, 11.919], [8.642, 8.19, 14.022], [5.387, 8.609, 14.22], [9.518, 8.639, 18.811], [5.924, 3.422, 18.988], [7.83, 8.75, 16.822], [3.124, 1.086, 14.622], [7.299, 3.55, 15.093], [7.986, 7.486, 15.508], [4.915, 5.988, 14.501], [2.426, 7.897, 13.288], [3.527, 4.854, 15.066], [1.124, 3.711, 16.112], [3.012, 4.286, 12.043], [5.042, 5.258, 12.915], [2.539, 0.057, 15.221], [5.703, 2.4, 14.83]]}, "run_times": ["melt and quench of 2 cells with the learned potential PET-MAD, 64 runs (164 atoms): 2,180 to 7,327 s each on 4 vCPUs (AMD EPYC, Intel Xeon).", "r²SCAN relaxation, 128 runs (164 atoms): 112 to 1,046 s each on 16 vCPUs (AMD EPYC, Intel Xeon).", "HSE06 single point, 4 runs (164 atoms): 366 to 703 s each on 16 vCPUs (AMD EPYC)."]}